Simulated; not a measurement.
{"formula": "Ni2SiO4", "space_group": "Pnma", "property": "Raman spectrum", "method": {"name": "harmonic modes at Γ, from force constants by displacements in r²SCAN+U", "program": "The DFT code, with our own scripts for the modes and their symmetries", "known_error": "In our tests on 11 magnets with a gap, ten of them with a U, half of 62 measured Raman lines were met within 1.2%, and nine in ten within 3.8%."}, "notes": ["Only a few kinds of bond are examined in naming a mode's motion, so it may also stretch others.", "At third order the DFT code takes a magnet only in a GGA without a U, whose gap is usually far too narrow, and the response may then be several times too large.", "The magnetic order has less symmetry than the atoms, and the modes are averaged over its domains, so any splitting that it causes is left out.", "Scattering by magnons is left out.", "The remaining notes are on the crystal's structure and ground state.", "In our tests on oxides of divalent Mn or Ni, the gap in r²SCAN with a U was mostly too narrow, by up to 1.8 eV.", "r²SCAN+U can choose the wrong magnetic order, or give one to a crystal that really has none."], "structure": {"cell": {"a": 10.14, "b": 5.92, "c": 4.735}, "sites": [["Ni", "4a", 0, 0, 0], ["Ni", "4c", 0.2268, 0.25, 0.4928], ["Si", "4c", 0.4058, 0.25, 0.9267], ["O", "4c", 0.055, 0.25, 0.7171], ["O", "4c", 0.4065, 0.25, 0.2682], ["O", "8d", 0.163, 0.5301, 0.2744]], "relaxed_in": "r²SCAN+U (U = 2.4 eV on Ni)", "starting_structure": "a measured one from the Crystallography Open Database"}, "values": {"lines_allowed_by_symmetry": 36, "strongest_line_cm-1": null, "strongest_line_percent_of_area": null, "strongest_line_efficiency_1e-9_per_cm_per_sr": null, "total_efficiency_1e-9_per_cm_per_sr": null, "lines": [{"frequency_cm-1": 137, "symmetry": "B3g", "kinetic_energy_and_motion": "Ni 74%, O 20%"}, {"frequency_cm-1": 145, "symmetry": "Ag", "kinetic_energy_and_motion": "Ni 75%, O 19%"}, {"frequency_cm-1": 181, "symmetry": "B1g", "kinetic_energy_and_motion": "Ni 68%, O 21%"}, {"frequency_cm-1": 186, "symmetry": "B2g", "kinetic_energy_and_motion": "Ni 81%"}, {"frequency_cm-1": 195, "symmetry": "Ag", "kinetic_energy_and_motion": "Ni 70%, O 16%"}, {"frequency_cm-1": 219, "symmetry": "B2g", "kinetic_energy_and_motion": "Ni 53%, O 33%"}, {"frequency_cm-1": 255, "symmetry": "B3g", "kinetic_energy_and_motion": "O 91%; turns SiO₄ groups"}, {"frequency_cm-1": 271, "symmetry": "B1g", "kinetic_energy_and_motion": "O 78%, Ni 21%; turns SiO₄ groups"}, {"frequency_cm-1": 276, "symmetry": "Ag", "kinetic_energy_and_motion": "O 46%, Si 28%, Ni 26%; shifts SiO₄ groups"}, {"frequency_cm-1": 293, "symmetry": "B2g", "kinetic_energy_and_motion": "Ni 41%, Si 31%, O 28%"}, {"frequency_cm-1": 299, "symmetry": "B1g", "kinetic_energy_and_motion": "O 60%, Si 32%; shifts SiO₄ groups"}, {"frequency_cm-1": 300, "symmetry": "Ag", "kinetic_energy_and_motion": "O 54%, Si 27%, Ni 20%; shifts SiO₄ groups"}, {"frequency_cm-1": 304, "symmetry": "B3g", "kinetic_energy_and_motion": "O 44%, Si 38%, Ni 18%; shifts SiO₄ groups"}, {"frequency_cm-1": 313, "symmetry": "B2g", "kinetic_energy_and_motion": "O 57%, Si 30%; shifts SiO₄ groups"}, {"frequency_cm-1": 346, "symmetry": "Ag", "kinetic_energy_and_motion": "O 95%; turns SiO₄ groups"}, {"frequency_cm-1": 361, "symmetry": "B2g", "kinetic_energy_and_motion": "O 99%; turns SiO₄ groups"}, {"frequency_cm-1": 362, "symmetry": "B1g", "kinetic_energy_and_motion": "O 97%; turns SiO₄ groups"}, {"frequency_cm-1": 368, "symmetry": "B3g", "kinetic_energy_and_motion": "O 100%; turns SiO₄ groups"}, {"frequency_cm-1": 419, "symmetry": "B1g", "kinetic_energy_and_motion": "O 99%; bends SiO₄ groups"}, {"frequency_cm-1": 420, "symmetry": "Ag", "kinetic_energy_and_motion": "O 91%; bends SiO₄ groups"}, {"frequency_cm-1": 425, "symmetry": "B2g", "kinetic_energy_and_motion": "O 95%; bends SiO₄ groups"}, {"frequency_cm-1": 442, "symmetry": "B3g", "kinetic_energy_and_motion": "O 98%; bends SiO₄ groups"}, {"frequency_cm-1": 518, "symmetry": "Ag", "kinetic_energy_and_motion": "O 86%; bends SiO₄ groups"}, {"frequency_cm-1": 552, "symmetry": "B2g", "kinetic_energy_and_motion": "O 85%; bends SiO₄ groups"}, {"frequency_cm-1": 560, "symmetry": "B3g", "kinetic_energy_and_motion": "O 89%; bends SiO₄ groups"}, {"frequency_cm-1": 563, "symmetry": "B1g", "kinetic_energy_and_motion": "O 89%; bends SiO₄ groups"}, {"frequency_cm-1": 586, "symmetry": "Ag", "kinetic_energy_and_motion": "O 76%, Si 23%; bends SiO₄ groups"}, {"frequency_cm-1": 603, "symmetry": "B2g", "kinetic_energy_and_motion": "O 77%, Si 22%; bends SiO₄ groups"}, {"frequency_cm-1": 820, "symmetry": "Ag", "kinetic_energy_and_motion": "O 90%; stretches Si–O"}, {"frequency_cm-1": 827, "symmetry": "B2g", "kinetic_energy_and_motion": "O 91%; stretches Si–O"}, {"frequency_cm-1": 843, "symmetry": "Ag", "kinetic_energy_and_motion": "O 70%, Si 30%; stretches Si–O antisymmetrically"}, {"frequency_cm-1": 849, "symmetry": "B2g", "kinetic_energy_and_motion": "O 67%, Si 32%; stretches Si–O antisymmetrically"}, {"frequency_cm-1": 874, "symmetry": "B3g", "kinetic_energy_and_motion": "O 57%, Si 43%; stretches Si–O antisymmetrically"}, {"frequency_cm-1": 892, "symmetry": "B1g", "kinetic_energy_and_motion": "O 56%, Si 44%; stretches Si–O antisymmetrically"}, {"frequency_cm-1": 953, "symmetry": "Ag", "kinetic_energy_and_motion": "O 58%, Si 42%; stretches Si–O antisymmetrically"}, {"frequency_cm-1": 963, "symmetry": "B2g", "kinetic_energy_and_motion": "O 58%, Si 42%; stretches Si–O antisymmetrically"}], "optical_modes_by_where_symmetry_allows_them": {"Raman": "11Ag + 7B1g + 11B2g + 7B3g", "infrared": "13B1u + 9B2u + 13B3u", "neither Raman nor infrared": "10Au"}}, "ground_state": {"method": "r²SCAN+U", "program": "dft", "energy_above_hull_meV_per_atom": 0, "magnetic_order": "antiferromagnetic"}, "notes_on_the_results": {"notes": ["The run for the Raman lines' strengths gave no result.", "A separate calculation of its harmonic spectrum, by frozen waves, found no imaginary mode at its own wavevectors."]}, "run_times": {"this_property": ["r²SCAN+U finite-difference Γ-point phonons with their ground state (56 atoms, 16 k-points, spin-polarised): 19 min on 16 vCPUs (AMD EPYC).", "PBEsol single point (56 atoms, 16 k-points, spin-polarised): 30 s on 4 vCPUs (AMD EPYC).", "PBEsol DFPT Raman tensors and χ⁽²⁾ with their ground state, stopped by an error (56 atoms, 36 k-points, spin-polarised): 49 min on 16 vCPUs (AMD EPYC).", "Together these used 18 vCPU-hours."]}}